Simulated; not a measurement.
{"fragment": "CH", "formula": "CH", "covered_by": "I*, 6 in the cell, or 5.9 a nm²", "face": "Ru(0001)", "about": "Part of a network of reactions for the thermal atomic layer deposition of Ru on itself. The slab was cut from the crystal at rev-vdW-DF2's lattice (a = 2.711, c = 4.276 Å), and is 6.4 Å thick, with its lowest 50% of atoms held. In rev-vdW-DF2's tests of this slab with Cl, CO and an adatom, a finer k-mesh than the energies' moved an energy of adsorption by up to 0.01 eV (0.5%), a wider cell (where the site was the same) by 0.01 eV (0.6%), and more held layers by 0.07 eV (3.3%), where the percentages are of those energies' mean size.", "method": "Plane-wave PAW DFT in our DFT code. rev-vdW-DF2 made the structures and vibrations, from starts that learned potentials proposed, and r²SCAN+rVV10, optB88-vdW and RPBE are single points on those structures. optB88-vdW is close kin to rev-vdW-DF2, so their agreement shows little. RPBE has no dispersion, so it binds large fragments too weakly, to the slab and to each other. A star marks what is adsorbed. Energies are electronic, with no zero-point energy unless they say so. PET-MAD ran with D3 dispersion. The slab is Ru64, with its lowest 32 atoms held, in a cell of 1.02 nm² by 22.5 Å, with a dipole correction. Its k-mesh is 2×2 shifted for structures and 3×3 shifted for energies, which are extrapolated from a Gaussian smearing of 0.2 eV. Each energy had a search for lower electronic states. rev-vdW-DF2's also tested for a magnet, and the other methods have spin only where it found one. In a bond or a structure the slab's atoms are marked (s) and the layer's (l), and z is from the slab's highest atom under the layer alone. Atoms count as bonded within 1.22 times the sum of their covalent radii plus 0.1 Å, and hollows of different stacking aren't told apart. Wavenumbers are with the slab held still, so by the reduced mass the stretch of a bond to one of its atoms is too low, by up to about half where that atom is much the lighter. The layer is held still too, so the stretch of a heavy atom's bond to one of its light atoms can be several times too low. The layer's copies are spectators, and whatever the equation names is added to them. Every structure has that same count, which stay whole on the slab but are arranged anew, and its energy is taken against the layer alone, as its own search arranged it, which needn't be the lowest way. What is added can squeeze the spectators into the rest of a small cell, which can cost more than on a wide face at this coverage. Only a metal atom that is added, bare or in a complex, may bond to spectators, and not if one of its ligands is their like. Any other bond to one counts as another species, and so as another step. Whether such a layer would form, or last at a process's temperature, isn't tested here.", "the_layer_alone_in_rev-vdW-DF2": {"copies_by_their_bonds": {"I to 3 Ru": 6}}, "known_errors": ["Against 9 binding energies of H, O and small molecules on Ru, Rh and Ir, derived from measurements, the mean absolute error was 0.33 eV (29% of the mean size) in rev-vdW-DF2, 0.49 (43%) in r²SCAN+rVV10, 0.33 (29%) in optB88-vdW and 0.29 (25%) in RPBE. In rev-vdW-DF2, all of them were too strong. RPBE's error is mostly that of NH₃ and two alkanes, which it binds too weakly or not at all. In rev-vdW-DF2, 7 differences between them of over 0.2 eV (0.61 on average) were 25% off, and 100% had the right sign. So rev-vdW-DF2 missed our pass mark (0.2 eV and 25%, with differences under 50% off and 85% right in sign). Trends between faces are barely tested. No measured case had a halogen, a precursor or a large ligand, or was on Mo or a compound.", "That check is of clean faces. Among spectators only two values were checked, water's binding among O on Ru and CO's barrier to burning among O on Rh (with 0.44 of a layer, against the measured 0.5), and the mean absolute error was 0.18 eV (20% of the mean size) in rev-vdW-DF2, 0.33 (37%) in r²SCAN+rVV10, 0.18 (21%) in optB88-vdW and 0.27 (30%) in RPBE. These are too few for a pass.", "A lower arrangement may exist. A fragment that is no step's reactant has seldom had such a start.", "Of 161 random states and tops on covered faces, a search twice as long from another seed found one lower by over 0.1 eV for 29 (18%), by 1.12 eV at most, and only a higher one for 25. It found one for 1 of the 2 that had none.", "In 14 random cases with no spin in the narrower cells, VASP's r²SCAN+rVV10 gave the saddles' heights over their two ends within 0.008 eV of this program's on average (1.0% of their mean size), and 0.04 eV at worst."], "search": "The learned potential PET-MAD relaxed 56 starts, and then 32 changes to the lowest. Some were set aside, as it bonded to a spectator (6 starts). Another learned potential relaxed the lowest again. DFT relaxed 4 of the proposed structures.", "reaction": "CH4(g) → CH* + 1.5 H2(g)", "its_energy_eV": {"covered": {"rev-vdW-DF2": 0.93, "r²SCAN+rVV10": 0.98, "optB88-vdW": 0.97, "RPBE": 1.44, "range": "0.51 eV, 47% of their mean size (0.05 eV without RPBE)", "signs": "agree"}, "clean": {"rev-vdW-DF2": 0.43, "r²SCAN+rVV10": 0.44, "optB88-vdW": 0.49, "RPBE": 0.87}}, "rise_from_the_clean_face_eV": {"rev-vdW-DF2": 0.5, "r²SCAN+rVV10": 0.54, "optB88-vdW": 0.48, "RPBE": 0.58, "range": "0.10 eV, 19% of their mean size (0.06 eV without RPBE)", "signs": "agree"}, "in_rev-vdW-DF2": {"bonded": "C to 3 Ru", "bonded_on_the_clean_face": "C to 3 Ru", "bonds_to_the_slab_Å": {"C1–Ru(s)": [1.97, 2.0, 2.04]}, "own_bonds_Å": {"C1–H2": 1.1}, "bader_charge_e": -0.48, "bader_charges_e": {"C1": -0.54, "H2": 0.06}, "work_function_eV": {"the_layer_alone": 4.43, "with_it": 4.51}, "wavenumbers_cm-1": "435 490 585 711 816 2961", "to_the_nearest_spectators_Å": ["C1–I(l) 3.28", "C1–I(l) 3.45", "C1–I(l) 3.67"], "structure_Å": "C1 0.00 0.00 1.21; H2 -0.03 0.01 2.32; Ru(s) 1.49 -0.83 0.11; Ru(s) 0.10 1.62 0.06; Ru(s) -1.32 -0.82 0.00; I(l) 1.76 -2.55 2.27; I(l) -0.01 3.30 2.21; I(l) 3.13 1.28 2.66"}, "run_times": ["a search for a fragment's layers with the learned potential PET-MAD (74 atoms): 681 s on 16 vCPUs (AMD EPYC).", "anneals by molecular dynamics, and relaxations with a learned potential, and not DFT (70 atoms): 118 s on one shared H100.", "relaxations with a learned potential, and not DFT, 2 runs (70 to 72 atoms): 1 to 2 s each on one shared H100.", "rev-vdW-DF2 relaxation of a slab in our DFT code, 8 runs (70 to 72 atoms): 32 to 139 s each on 16 vCPUs (AMD EPYC, Intel Xeon).", "rev-vdW-DF2 single point on a slab in our DFT code, with a search for lower electronic states, 3 runs (70 to 72 atoms): 19 to 264 s each on 16 vCPUs (AMD EPYC).", "a search for a fragment's poses with the learned potential PET-MAD (66 atoms): 58 s on 16 vCPUs (AMD EPYC).", "a search for a fragment's poses among spectators with the learned potential PET-MAD (72 atoms): 153 s on 16 vCPUs (AMD EPYC).", "r²SCAN+rVV10 single point on a slab in our DFT code, with a search for lower electronic states, 2 runs (70 to 72 atoms): 115 to 224 s each on 16 vCPUs (AMD EPYC).", "optB88-vdW single point on a slab in our DFT code, with a search for lower electronic states, 2 runs (70 to 72 atoms): 52 to 55 s each on 16 vCPUs (AMD EPYC).", "RPBE single point on a slab in our DFT code, with a search for lower electronic states, 2 runs (70 to 72 atoms): 43 to 106 s each on 16 vCPUs (AMD EPYC).", "rev-vdW-DF2 force constants of an adsorbate by finite differences in our DFT code (72 atoms): 159 s on 16 vCPUs (AMD EPYC)."]}